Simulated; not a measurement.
{"what": "the P 2p XPS line, atom by atom", "series": ["the P 2p line in this stack, by the atom's bonds and depth, with typical atoms of the commonest and the most unlike bondings"], "stack": "Al₂O₃ on In-terminated InP(001)", "model": "The clean cell has 262 atoms and is 11.8 × 11.8 Å in the plane. It repeats 19 Å of InP and 13 Å of amorphous Al₂O₃, with no vacuum. The cell is a periodic stack of 19 Å of InP(001), at its own r²SCAN lattice in the plane, and 13 Å of amorphous Al₂O₃, of about 3.2 g/cm³. The channel's two faces have 34 In–O and 2 In–H bonds. The film has just enough oxygen to close every shell. The learned potentials NEP89 and PET-MAD melted the film and cooled it over about 140 ps, with restraints that kept the faces' chosen bonds, the layers and a small dipole, and kept it from crystallising. It was chosen from several such quenches for a clean gap and a weak field in the channel, in r²SCAN, as Al₂O₃ on cation-terminated In₀.₅Ga₀.₅As(001), whose elements were then changed. r²SCAN made and undid 12 defects in it, to let it settle, and relaxed its atoms and its period. A real interface has many local structures, and this is only one model. The disorder of so small a cell leaves a built-in field of about 0.5 V/nm in the film, in HSE06, which shifts its levels with depth.", "method": "XPS binding energies by ΔSCF in VASP 6.6.1, with plane waves to 420 eV and PAW potentials, in the screened hybrid HSE06, the meta-GGA r²SCAN and the GGA PBEsol, each self-consistent. A binding energy is the total energy with one core electron taken from one atom, less the ground state's, with the atoms held. The valence electrons relax about the hole. The hole is spherical and has no spin, and the other core electrons are frozen, so there are no multiplets, spin–orbit splittings, satellites or widths. The structures were relaxed beforehand in our DFT code's HSE06. The runs have the one k-point (¼, ¼, ¼). The electron leaves the cell, and the hole's periodic images are removed by this study's own solution of Komsa and Pasquarello's model, with the layers' calculated optical permittivities. That leaves a lone hole at its nearest interface, with the thick layer on each side going on for ever, and with any layer of under 8.5 Å between them as it is. No layer has free carriers. The PAW files are Al_GW, H, In_d, O and P_GW. VASP's warning from BRMIX comes once, as a charged cell's run starts from neutral atoms' densities, and is harmless there. Where mixing didn't settle, a run went on by direct minimisation, and any error from FEXCP is that first try's.", "known_errors": "Against measurements, this study's HSE06 values (r²SCAN's at metals) were off on average by 0.32 eV (28.4%) in 55 shifts of atoms at interfaces or defects (with the right sign in 50 of the 51 of 0.3 eV or more), 0.33 eV (12.1%) in 16 shifts between layers (with the right sign in 16 of the 16 of 0.3 eV or more) and 0.42 eV (42% of a typical shift of 1 eV) in 38 lines counted from another element's or from a metal's Fermi level. Our marks are 25% with nine right signs in ten for each of the first two groups, and 0.5 eV for the third. By those, the first misses. Without GeO₂'s values, whose miss led us to change Ge's PAW file, the first group was 0.29 eV (26.6%) off, and the first misses. 49 more measured values have no calculated one. A measured peak's assignment to a bonding is itself often inferred, and some were measured on another shell, as Ga's and Ge's 3d. As a test of the frozen core, HSE06's shifts between gas molecules were set against all-electron ΔSCF in PySCF: P 2p was, on average over 2 shifts, 0.44 eV (8%) too large. In r²SCAN, a cell of twice the area moved six shifts in three clean stacks by up to 0.04 eV (4% of a shift of 1 eV), and a 4 × 4 mesh of k-points by up to 0.01. A shift between two layers includes this model's interface dipole. Its error can only be judged from the band offsets, which have the functional's own error too. In our DFT code's HSE06 its barrier for electrons from the valence edge of InP into amorphous Al₂O₃, as a mean over its interfaces, is 0.16 eV (4%) over the median of 2 laboratories' measurements, which span 0.6 eV.", "conventions": "A shift is positive where the binding energy is higher, and counts from a layer's mean line in the clean stack: P 2p from that of the InP. A mean line is that of the layer's regular inner atoms, with their mean initial state and the mean screening of up to three of them. A shift's initial-state part is that of the core's Kohn–Sham level in the ground state, and its final-state part is the rest, which comes from how the hole is screened. Each binding energy is calculated as a difference from the same line in a gas, and put on an absolute scale by the measured P 2p₃/₂ at 136.87 eV in PH₃ (as given in Perry, J. Am. Chem. Soc., 97, 4899, 1975, on an old scale that is probably about 0.2 eV low). A shift uses no measured value. The valence edge of InP is its bulk's, at the layer's middle in the clean stack, in each functional's own bands, and a crystal's includes spin–orbit coupling. Its distance from this cell's last filled level is our DFT code's, with r²SCAN's for PBEsol. A measurement from the Fermi level is higher by that level's height over the edge. An IAO charge is an atom's charge in our DFT code's intrinsic atomic orbitals, in HSE06, without the hole. Atoms keep their numbers in the clean stack. A depth counts from the plane that divides two layers, which an interface's own atoms can lie on either side of. Interface 1 is the upper cation-terminated (001) face of InP under Al₂O₃. Interface 2 is the lower cation-terminated (001) face of InP under Al₂O₃.", "mean_lines": [{"line": "P 2p", "layer": "InP", "inner_atoms": 32, "of_which_a_hole_counts_in_the_mean": 1, "shift_eV": "the zero", "P 2p₃/₂ binding energy from the valence edge of InP, eV": {"HSE06": 127.65, "r²SCAN": 127.82, "PBEsol": 128.21}, "standard_deviation_of_their_initial_state_shifts_in_PBEsol_eV": 0.04, "slope_of_the_layer's_initial_state_shifts_along_z_in_PBEsol_eV_per_nm": 0.08, "part of the line that is screening by the other layers, in the continuum model, eV": 0.03}], "atoms_with_a_hole": [{"atom": "P61", "place": "8.0 Å into the InP from interface 1", "bonds_angstrom": {"In70": 2.552, "In56": 2.557, "In71": 2.56, "In53": 2.563}, "iao_charge": -0.32, "P 2p shift, eV": {"HSE06": 0.01, "r²SCAN": 0.02, "PBEsol": 0.02}, "parts_of_PBEsol's_shift_eV": {"initial_state": 0.02, "final_state": 0.0}}, {"atom": "P15", "place": "2.0 Å into the InP from interface 2", "bonds_angstrom": {"In8": 2.524, "In24": 2.545, "In23": 2.57, "In7": 2.65}, "iao_charge": -0.35, "P 2p shift, eV": {"HSE06": -0.07, "r²SCAN": -0.08, "PBEsol": -0.09}, "parts_of_PBEsol's_shift_eV": {"initial_state": -0.13, "final_state": 0.04}}], "agreement_of_the_functionals_on_those_shifts": {"margin": 0.1, "all methods": {"on_each_atom's_sign": {"agree": 0, "disagree": 0, "too_close_to_tell": 2}, "on_each_pair's_order": {"agree": 0, "disagree": 0, "too_close_to_tell": 1}}, "r²SCAN against HSE06": {"on_each_atom's_sign": {"agree": 0, "disagree": 0, "too_close_to_tell": 2}, "on_each_pair's_order": {"agree": 0, "disagree": 0, "too_close_to_tell": 1}, "mean_difference": 0.0, "mean_absolute_difference_as_percent_of_the_mean_size": null, "mean_absolute_difference_in_changes_between_atoms_as_percent_of_their_mean_size": null}, "PBEsol against HSE06": {"on_each_atom's_sign": {"agree": 0, "disagree": 0, "too_close_to_tell": 2}, "on_each_pair's_order": {"agree": 0, "disagree": 0, "too_close_to_tell": 1}, "mean_difference": -0.005, "mean_absolute_difference_as_percent_of_the_mean_size": null, "mean_absolute_difference_in_changes_between_atoms_as_percent_of_their_mean_size": null}}, "PBEsol's initial-state shifts of all the P atoms, with no hole": [{"layer": "InP", "bonded_to": "four In", "atoms": 48, "mean_eV": -0.02, "range_eV": [-0.47, 0.18]}], "median minutes for one hole on 32 CPUs, with each functional starting from the last one's orbitals": {"PBEsol": 6.5, "r²SCAN": 8.2, "HSE06": 42.2}, "run_times": ["single points of the ground state in VASP, in PBEsol, then r²SCAN, then HSE06 (262 atoms): 5,622 s on 32 vCPUs (AMD EPYC).", "single points with a core hole in VASP, in PBEsol, then r²SCAN, then HSE06, 2 runs (262 atoms): 3,085 to 3,749 s each on 32 vCPUs (AMD EPYC)."]}